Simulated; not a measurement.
{"material": "amorphous SiO₂/largely crystalline HfO₂ with an oxide layer of 75% Sr and 25% Y", "family": "dipole layers between amorphous silica and largely crystalline hafnia", "design": {"dopant": "Y", "codopant": "Sr", "share": 75}, "added_cations_1e14_per_cm2": {"Sr": 5.44, "Y": 1.81}, "method": "Learned potentials made this structure. NEP89 quenched the two films, and PET-MAD relaxed them, and then, with every mass set to 25 u, melted the middle of the stack at 5000 K, held it at 3200 K for 4.5 ps, cooled it to 1400 K in 9 ps and then to 100 K, and relaxed it. r²SCAN at 500 eV (PAW, Γ point, dipole correction) then relaxed it for up to 12 steps, towards 0.12 eV/Å. Atoms tagged 0 stayed where the potentials put them, and those tagged 2 moved as one body. The undoped stacks' and crystalline oxides' values were calculated beforehand in the DFT code, with the same PAW files. A threshold shift is the vacuum step of a blank, which is the same stack with a layer of HfO₂, less this stack's.", "check_against_measurements": "This method missed its check: for six elements, differences between mean shifts were 0.32 V off, where 0.25 was allowed and predicting no change gives 0.44. That supports a large change's direction, and not its size. The other quantities are unchecked. Measured with Sr alone, in other stacks: the most negative of five caps of unknown dose (Kirsch et al., Applied Physics Letters, 2008), whose shifts were 0.25 to 0.6 V in size (Sivasubramani et al., VLSI Symposium 2007). Measured with Y alone, in other stacks: −0.14 V for 0.1 nm of its oxide, and −0.22 V for 0.7 nm (Zheng et al., IEEE Transactions on Electron Devices, 2022).", "limits": "There is no silicon channel, gate metal or fixed charge, and the layer was put at the interface by hand. The potentials have no explicit long-range electrostatics. PET-MAD's energies favour large dipoles more than r²SCAN's do, so it probably exaggerates differences between layers. The slab's free faces can set its gap. The melt's height is fixed by an assumed volume for each oxide, which the added thickness mostly repeats.", "note": "This is one small glass. Its step scatters from glass to glass by 0.6 to 1.2 V, depending on the layer, so only the mean of many is a prediction. A state's shares are as the DFT code divides it among the atoms, and another division would give other shares.", "zero_of_the_shifts": "The blank only adds HfO₂ to HfO₂, which should shift nothing, yet its vacuum step lies 0.26 ± 0.05 V from that of the stack with no layer, for an unknown cause. So the zero of these shifts is unsure by about that much, and those from the blank were mostly more negative than the measured ones.", "threshold_shift_of_all_cells_V": {"mean": -1.021, "standard_error": 0.069, "cells": 126, "mean_from_the_stack_with_no_layer": -0.76}, "r2SCAN": {"vacuum_step_hafnia_less_silica_eV": -1.134, "slab_gap_eV": 4.021, "highest_filled_state_shares": {"Si": 0.04, "O": 0.95, "Hf": 0.0, "Sr": 0.01, "Y": 0.0}, "lowest_empty_state_shares": {"Si": 0.0, "O": 0.42, "Hf": 0.58, "Sr": 0.01, "Y": 0.0}, "threshold_shift_V": -0.107, "largest_force_left_eV_per_angstrom": 0.078, "dopants": {"Sr": {"effective_coordination_number": 5.26, "oxygen_bond_angstrom": 2.526, "share_of_its_oxygens_on_Si": 0.46, "share_of_its_oxygens_on_Hf": 0.62}, "Y": {"effective_coordination_number": 5.08, "oxygen_bond_angstrom": 2.249, "share_of_its_oxygens_on_Si": 0.36, "share_of_its_oxygens_on_Hf": 0.82}}, "Si_O_Si_bridges": 43, "oxygens_on_one_Si": 11, "O_O_bonds": 0}, "structure_from_the_learned_potentials": {"cell_angstrom": [10.5, 10.5, 29.0], "elements": "Si Si O O O O Si Si O Si Si Si O O Si O O O O O Si Si Si O Si Si O O Si Si O Si O O O O O Si Si O O O O O O O O O O O Si O Si O O O Si O O O Si O O O O O O O O Si Si O O O O O Hf Hf Hf O O O Hf O O O O O Hf O Hf O Hf O O O O Hf O O Hf O Hf Hf Hf O O Hf Hf O Hf O O O O O Hf O O O O O Hf Hf Hf O Hf O Hf O O O O O O Hf O O O O O Hf O Hf O Sr O O Sr Y O Sr O O O Sr Y O Sr Sr O", "tags": "11101110100010000010101010011111000100001110011001001010010111100110010111211111121212222121212112221222111211222212111221212112221111222222112111111111111111111", "positions_angstrom": [[3.65, 10.254, 13.764], [8.296, 0.892, 9.125], [2.099, 5.832, 9.581], [2.651, 1.291, 7.157], [2.24, 0.497, 13.694], [5.912, 8.625, 11.965], [4.417, 8.004, 11.937], [8.625, 1.405, 6.048], [8.368, 7.743, 12.687], [2.862, 2.906, 7.088], [1.826, 6.92, 8.441], [10.411, 3.842, 5.998], [4.295, 6.455, 12.327], [6.499, 3.457, 7.321], [7.624, 4.631, 7.365], [4.256, 3.054, 6.166], [7.015, 5.874, 6.541], [8.949, 10.359, 5.625], [6.531, 6.219, 11.391], [7.37, 8.236, 5.5], [0.212, 0.234, 10.947], [3.783, 0.12, 7.195], [2.789, 4.399, 9.96], [3.461, 9.398, 6.164], [7.238, 7.647, 11.599], [7.291, 8.768, 8.706], [8.755, 1.414, 7.691], [0.071, 3.57, 13.249], [0.181, 3.351, 11.593], [7.896, 3.874, 10.202], [8.706, 1.603, 13.384], [5.364, 5.135, 11.783], [2.096, 7.242, 5.294], [6.136, 8.044, 7.816], [7.091, 1.838, 5.562], [5.936, 2.998, 15.435], [9.135, 4.276, 6.911], [0.604, 6.722, 5.782], [6.324, 7.329, 6.352], [3.176, 3.6, 8.546], [4.947, 0.654, 13.572], [10.399, 9.713, 12.102], [7.839, 2.228, 9.932], [7.843, 4.937, 8.929], [9.776, 2.42, 5.416], [7.663, 8.077, 10.088], [1.508, 8.37, 9.079], [1.421, 3.504, 6.581], [3.222, 7.095, 7.617], [9.363, 4.082, 10.935], [3.409, 7.758, 6.139], [8.639, 8.682, 7.747], [9.713, 2.487, 14.237], [4.869, 7.239, 5.63], [3.532, 8.411, 10.646], [10.0, 7.893, 5.517], [8.78, 8.806, 6.098], [1.763, 0.013, 10.384], [7.026, 10.352, 8.954], [6.57, 3.928, 11.136], [5.324, 4.505, 14.96], [5.416, 4.36, 13.285], [1.61, 3.845, 10.973], [5.224, 0.85, 6.97], [3.758, 9.966, 8.656], [3.833, 4.78, 15.48], [4.175, 4.518, 10.771], [0.204, 5.249, 5.161], [0.657, 6.54, 7.399], [2.65, 9.373, 9.679], [5.748, 2.313, 6.449], [9.549, 0.14, 9.796], [3.912, 2.698, 19.381], [6.457, 2.606, 20.247], [7.87, 2.543, 23.833], [0.331, 1.75, 15.158], [0.345, 7.748, 16.266], [7.536, 4.234, 19.685], [5.754, 7.9, 19.349], [0.894, 9.503, 20.226], [3.417, 0.139, 19.006], [2.62, 6.047, 23.827], [9.616, 7.771, 19.751], [10.312, 2.546, 23.776], [0.849, 0.661, 18.085], [7.872, 6.041, 23.828], [2.613, 9.546, 23.831], [10.265, 7.798, 21.82], [9.016, 7.794, 23.406], [0.456, 7.701, 18.356], [6.429, 9.542, 22.306], [1.477, 3.92, 18.069], [9.017, 0.792, 23.408], [1.263, 5.9, 20.252], [7.543, 4.289, 22.017], [5.865, 8.744, 17.479], [6.111, 9.68, 20.133], [3.764, 0.794, 23.406], [5.016, 0.793, 21.822], [7.545, 0.79, 22.02], [2.314, 2.063, 18.401], [5.016, 7.792, 21.819], [3.764, 7.795, 23.403], [3.766, 4.295, 23.408], [9.972, 0.917, 19.519], [6.027, 1.255, 17.9], [1.652, 6.838, 15.073], [1.18, 6.047, 22.3], [7.707, 9.684, 17.549], [6.2, 5.914, 20.08], [6.43, 6.041, 22.305], [7.544, 7.794, 22.018], [5.016, 4.293, 21.823], [10.267, 0.794, 21.82], [8.911, 9.668, 19.407], [10.312, 6.046, 23.773], [2.254, 8.982, 18.83], [8.851, 3.281, 15.395], [1.074, 2.429, 20.164], [2.294, 7.798, 22.012], [2.295, 0.797, 22.015], [3.759, 7.574, 18.964], [6.429, 2.54, 22.306], [7.654, 2.356, 16.694], [1.177, 9.547, 22.301], [9.137, 2.94, 19.632], [5.134, 1.095, 19.658], [10.308, 9.547, 23.776], [1.18, 2.546, 22.303], [2.618, 2.546, 23.832], [6.227, 5.774, 15.467], [0.337, 9.284, 14.916], [9.108, 5.639, 19.586], [7.232, 0.441, 15.833], [5.054, 9.542, 23.774], [9.017, 4.291, 23.404], [5.06, 2.542, 23.78], [5.062, 6.046, 23.779], [7.865, 9.543, 23.839], [2.294, 4.296, 22.017], [7.325, 4.141, 17.731], [0.221, 4.324, 19.619], [10.266, 4.292, 21.818], [1.586, 0.243, 15.606], [8.718, 1.091, 17.843], [1.036, 7.876, 12.863], [0.17, 1.789, 11.352], [2.896, 1.706, 16.51], [8.66, 9.734, 13.962], [7.92, 6.238, 16.77], [3.543, 8.76, 13.105], [3.654, 5.077, 19.834], [9.926, 5.948, 16.335], [7.762, 7.632, 18.692], [1.98, 9.01, 16.894], [1.409, 4.416, 15.568], [4.986, 0.973, 15.978], [8.723, 8.464, 16.358], [6.52, 2.156, 12.702], [3.972, 7.342, 15.754], [3.694, 9.836, 15.357]]}, "structure_after_r2SCAN": {"cell_angstrom": [10.5, 10.5, 29.0], "elements": "Si Si O O O O Si Si O Si Si Si O O Si O O O O O Si Si Si O Si Si O O Si Si O Si O O O O O Si Si O O O O O O O O O O O Si O Si O O O Si O O O Si O O O O O O O O Si Si O O O O O Hf Hf Hf O O O Hf O O O O O Hf O Hf O Hf O O O O Hf O O Hf O Hf Hf Hf O O Hf Hf O Hf O O O O O Hf O O O O O Hf Hf Hf O Hf O Hf O O O O O O Hf O O O O O Hf O Hf O Sr O O Sr Y O Sr O O O Sr Y O Sr Sr O", "tags": "11101110100010000010101010011111000100001110011001001010010111100110010111211111121212222121212112221222111211222212111221212112221111222222112111111111111111111", "positions_angstrom": [[3.512, 10.174, 13.778], [8.289, 0.898, 9.121], [2.093, 5.82, 9.567], [2.651, 1.291, 7.157], [2.068, 0.32, 13.552], [5.95, 8.599, 12.032], [4.422, 8.025, 11.993], [8.625, 1.405, 6.048], [8.433, 7.754, 12.665], [2.862, 2.906, 7.088], [1.826, 6.92, 8.441], [10.411, 3.842, 5.998], [4.293, 6.448, 12.153], [6.499, 3.457, 7.321], [7.624, 4.631, 7.365], [4.256, 3.054, 6.166], [7.015, 5.874, 6.541], [8.949, 10.359, 5.625], [6.62, 6.173, 11.482], [7.37, 8.236, 5.5], [0.181, 0.261, 10.93], [3.783, 0.12, 7.195], [2.774, 4.39, 9.953], [3.461, 9.398, 6.164], [7.255, 7.63, 11.615], [7.291, 8.768, 8.706], [8.755, 1.414, 7.691], [-0.06, 3.623, 13.189], [0.138, 3.372, 11.55], [7.877, 3.871, 10.187], [8.458, 1.727, 13.208], [5.353, 5.142, 11.732], [2.096, 7.242, 5.294], [6.136, 8.044, 7.816], [7.091, 1.838, 5.562], [5.67, 3.114, 15.43], [9.135, 4.276, 6.911], [0.604, 6.722, 5.782], [6.324, 7.329, 6.352], [3.176, 3.6, 8.546], [4.762, 0.635, 13.58], [10.311, 9.764, 12.077], [7.826, 2.234, 9.914], [7.843, 4.937, 8.929], [9.776, 2.42, 5.416], [7.636, 8.066, 10.093], [1.55, 8.354, 9.13], [1.421, 3.504, 6.581], [3.222, 7.095, 7.617], [9.353, 4.127, 10.874], [3.409, 7.758, 6.139], [8.639, 8.682, 7.747], [9.495, 2.538, 14.096], [4.869, 7.239, 5.63], [3.563, 8.621, 10.768], [10.0, 7.893, 5.517], [8.78, 8.806, 6.098], [1.718, 0.072, 10.334], [7.026, 10.352, 8.954], [6.527, 3.929, 11.077], [5.066, 4.59, 14.873], [5.323, 4.375, 13.229], [1.584, 3.844, 10.958], [5.224, 0.85, 6.97], [3.758, 9.966, 8.656], [3.537, 4.829, 15.283], [4.165, 4.47, 10.743], [0.204, 5.249, 5.161], [0.657, 6.54, 7.399], [2.647, 9.422, 9.709], [5.748, 2.313, 6.449], [9.545, 0.141, 9.759], [3.62, 2.813, 19.155], [6.094, 2.718, 20.16], [7.507, 2.659, 23.754], [0.057, 1.681, 14.958], [-0.019, 7.827, 16.222], [7.2, 4.331, 19.598], [5.387, 7.996, 19.273], [0.539, 9.615, 20.165], [3.064, 0.254, 18.942], [2.257, 6.164, 23.748], [9.253, 7.906, 19.695], [9.948, 2.662, 23.697], [0.536, 0.716, 18.05], [7.509, 6.158, 23.749], [2.25, 9.663, 23.752], [9.902, 7.915, 21.74], [8.653, 7.911, 23.327], [0.092, 7.834, 18.302], [6.066, 9.659, 22.227], [1.111, 4.008, 17.959], [8.654, 0.908, 23.329], [0.933, 5.993, 20.17], [7.179, 4.406, 21.938], [5.553, 8.729, 17.38], [5.748, 9.776, 20.054], [3.4, 0.91, 23.327], [4.652, 0.909, 21.742], [7.182, 0.907, 21.941], [1.969, 2.149, 18.276], [4.653, 7.908, 21.74], [3.4, 7.912, 23.324], [3.403, 4.411, 23.329], [9.65, 1.036, 19.453], [5.774, 1.13, 17.867], [1.314, 6.877, 15.072], [0.817, 6.164, 22.221], [7.331, 9.854, 17.54], [5.841, 6.013, 19.982], [6.067, 6.158, 22.226], [7.18, 7.91, 21.939], [4.652, 4.41, 21.744], [9.904, 0.91, 21.741], [8.56, 9.82, 19.361], [9.949, 6.163, 23.694], [1.886, 9.106, 18.747], [8.692, 3.344, 15.284], [0.758, 2.558, 20.078], [1.93, 7.915, 21.933], [1.932, 0.914, 21.936], [3.385, 7.689, 18.882], [6.066, 2.656, 22.227], [7.441, 2.488, 16.557], [0.814, 9.664, 22.222], [8.8, 3.057, 19.597], [4.785, 1.191, 19.584], [9.944, 9.664, 23.697], [0.817, 2.663, 22.224], [2.255, 2.663, 23.753], [5.897, 5.887, 15.419], [0.01, 9.301, 14.826], [8.761, 5.759, 19.508], [6.959, 0.604, 15.741], [4.691, 9.659, 23.695], [8.654, 4.408, 23.325], [4.697, 2.659, 23.701], [4.699, 6.163, 23.7], [7.502, 9.66, 23.76], [1.931, 4.412, 21.938], [7.059, 4.234, 17.643], [-0.125, 4.444, 19.523], [9.903, 4.409, 21.739], [1.34, 0.225, 15.446], [8.44, 1.241, 17.767], [0.448, 7.714, 12.823], [0.115, 1.813, 11.334], [2.542, 1.782, 16.387], [8.391, 9.876, 13.927], [7.532, 6.437, 16.761], [3.625, 8.618, 13.29], [3.313, 5.16, 19.762], [9.514, 6.066, 16.284], [7.423, 7.784, 18.695], [1.646, 9.083, 16.806], [1.103, 4.49, 15.497], [4.696, 1.129, 15.943], [8.379, 8.626, 16.338], [6.239, 2.132, 12.572], [3.658, 7.412, 15.738], [3.461, 9.921, 15.398]]}, "run_times": ["melt and quench of 2 cells with the learned potential PET-MAD, 64 runs (161 atoms): 2,506 to 7,075 s each on 4 vCPUs (AMD EPYC, Intel Xeon).", "r²SCAN relaxation, 128 runs (161 atoms): 135 to 1,122 s each on 16 vCPUs (AMD EPYC, Intel Xeon).", "HSE06 single point, 4 runs (161 atoms): 545 to 1,214 s each on 16 vCPUs (AMD EPYC, Intel Xeon)."]}